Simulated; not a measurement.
{"step": "H2O* → OH* + H*", "covered_by": "Me-amd*, 4 in the cell, or 2.4 a nm²", "abbreviations": {"Me-amd": "N,N'-dimethylacetamidinate, C4H9N2"}, "face": "Ru(10-15)", "about": "Part of a network of reactions for the thermal atomic layer deposition of Ru on itself. The slab was cut from the crystal at rev-vdW-DF2's lattice (a = 2.711, c = 4.276 Å), and is 7.2 Å thick, with its lowest 50% of atoms held. It has narrow (0001) terraces, between steps of both close-packed sorts. In rev-vdW-DF2's tests of this slab with Cl, CO and an adatom, a finer k-mesh than the energies' moved an energy of adsorption by up to 0.01 eV (0.6%), a wider cell (where the site was the same) by 0.01 eV (0.6%), and more held layers by 0.13 eV (7.0%), where the percentages are of those energies' mean size.", "method": "Plane-wave PAW DFT in our DFT code. rev-vdW-DF2 made the structures and vibrations, from starts that learned potentials proposed, and r²SCAN+rVV10, optB88-vdW and RPBE are single points on those structures. optB88-vdW is close kin to rev-vdW-DF2, so their agreement shows little. RPBE has no dispersion, so it binds large fragments too weakly, to the slab and to each other. A star marks what is adsorbed. Energies are electronic, with no zero-point energy unless they say so. PET-MAD ran with D3 dispersion. The slab is Ru100, with its lowest 50 atoms held, in a cell of 1.69 nm² by 25 Å, with a dipole correction. Its k-mesh is 2×2 shifted for structures and 2×2 shifted for energies, which are extrapolated from a Gaussian smearing of 0.2 eV. Each energy had a search for lower electronic states. rev-vdW-DF2's also tested for a magnet, and the other methods have spin only where it found one. In a bond or a structure the slab's atoms are marked (s) and the layer's (l), and z is from the slab's highest atom under the layer alone. Atoms count as bonded within 1.22 times the sum of their covalent radii plus 0.1 Å, and hollows of different stacking aren't told apart. Wavenumbers are with the slab held still, so by the reduced mass the stretch of a bond to one of its atoms is too low, by up to about half where that atom is much the lighter. The layer is held still too, so the stretch of a heavy atom's bond to one of its light atoms can be several times too low. The layer's copies are spectators, and whatever the equation names is added to them. Every structure has that same count, which stay whole on the slab but are arranged anew, and its energy is taken against the layer alone, as its own search arranged it, which needn't be the lowest way. What is added can squeeze the spectators into the rest of a small cell, which can cost more than on a wide face at this coverage. Only a metal atom that is added, bare or in a complex, may bond to spectators, and not if one of its ligands is their like. Any other bond to one counts as another species, and so as another step. Whether such a layer would form, or last at a process's temperature, isn't tested here. Each reactant and product is at its lowest found, in a cell of its own with the whole layer.", "the_layer_alone_in_rev-vdW-DF2": {"copies_by_their_bonds": {"N to 1 Ru (×2)": 4}}, "search": "The learned potential PET-MAD began 18 scans and 40 guesses with the bonds half made, tried tops in 64 further arrangements of the spectators, and refined the lowest. DFT tried 3 of its lowest paths, and a lower one may exist. Moves between sites, of the spectators too, are taken to be faster than the step.", "known_errors": ["Against 15 barriers of small molecules on Ru, Rh, Ir and NiAl, derived from measurements (three are those of functionals that match molecular beams, one of them RPBE), the mean absolute error was 0.41 eV (46% of the mean size) in rev-vdW-DF2, 0.50 (55%) in r²SCAN+rVV10, 0.35 (39%) in optB88-vdW and 0.16 (18%) in RPBE. On average rev-vdW-DF2 put the 7 from the gas 0.56 eV (77%) too low, the 5 splittings on the surface 0.29 eV (31%) too low and the 3 recombinations 0.28 eV (22%) too high. In rev-vdW-DF2, 29 differences between them of over 0.2 eV (0.87 on average) were 58% off, and 86% had the right sign. So rev-vdW-DF2 missed our pass mark (0.2 eV and 25%, with differences under 50% off and 85% right in sign). RPBE met it. Trends between faces are barely tested. No measured case had a halogen, a precursor or a large ligand, or was on Mo or a silicide.", "That check is of clean faces. Among spectators only two values were checked, water's binding among O on Ru and CO's barrier to burning among O on Rh (with 0.44 of a layer, against the measured 0.5), and the mean absolute error was 0.18 eV (20% of the mean size) in rev-vdW-DF2, 0.33 (37%) in r²SCAN+rVV10, 0.18 (21%) in optB88-vdW and 0.27 (30%) in RPBE. These are too few for a pass.", "A lower arrangement may exist. A fragment that is no step's reactant has seldom had such a start.", "Of 161 random states and tops on covered faces, a search twice as long from another seed found one lower by over 0.1 eV for 29 (18%), by 1.12 eV at most, and only a higher one for 25. It found one for 1 of the 2 that had none.", "In 14 random cases with no spin in the narrower cells, VASP's r²SCAN+rVV10 gave the saddles' heights over their two ends within 0.008 eV of this program's on average (1.0% of their mean size), and 0.04 eV at worst."], "outcome": "The top is a saddle that was converged on DFT's forces, with a negative curvature along its mode. DFT relaxations from its two sides gave the structures before and after it. Those could stop at 0.05 eV/Å, so either may be a shelf and no true minimum.", "top_above_the_reactants_eV": {"covered": {"rev-vdW-DF2": 0.64, "r²SCAN+rVV10": 0.72, "optB88-vdW": 0.69, "RPBE": 0.54, "range": "0.18 eV, 28% of their mean size (0.08 eV without RPBE)"}, "clean": {"rev-vdW-DF2": 0.5, "r²SCAN+rVV10": 0.54, "optB88-vdW": 0.55, "RPBE": 0.69}}, "top_above_the_free_molecule_eV": {"covered": {"rev-vdW-DF2": 0.0, "r²SCAN+rVV10": -0.08, "optB88-vdW": 0.04, "RPBE": 0.62, "range": "0.70 eV, 378% of their mean size (0.12 eV without RPBE)", "signs": "differ"}, "clean": {"rev-vdW-DF2": -0.34, "r²SCAN+rVV10": -0.46, "optB88-vdW": -0.28, "RPBE": 0.29}}, "top_above_the_products_eV": {"covered": {"rev-vdW-DF2": 1.33, "r²SCAN+rVV10": 1.49, "optB88-vdW": 1.33, "RPBE": 0.95, "range": "0.54 eV, 42% of their mean size (0.16 eV without RPBE)"}, "clean": {"rev-vdW-DF2": 1.33, "r²SCAN+rVV10": 1.45, "optB88-vdW": 1.39, "RPBE": 1.46}}, "reaction_energy_eV": {"covered": {"rev-vdW-DF2": -0.69, "r²SCAN+rVV10": -0.78, "optB88-vdW": -0.64, "RPBE": -0.4, "range": "0.38 eV, 61% of their mean size (0.14 eV without RPBE)", "signs": "agree"}, "clean": {"rev-vdW-DF2": -0.83, "r²SCAN+rVV10": -0.91, "optB88-vdW": -0.84, "RPBE": -0.77}}, "rise_of_the_top_from_the_clean_face_eV": {"rev-vdW-DF2": 0.34, "r²SCAN+rVV10": 0.38, "optB88-vdW": 0.32, "RPBE": 0.33, "range": "0.06 eV, 18% of their mean size (0.06 eV without RPBE)", "signs": "agree"}, "rates": {"about": "By transition-state theory, at kT/h over the highest in free energy of the top and the two sides, with no tunnelling, diffusion or count of equivalent paths. Where two fragments meet, a constant is per site, and is to be multiplied by both coverages. The adsorbate's atoms vibrate harmonically on a rigid slab, with imaginary modes and those under 50 cm⁻¹ raised to that, which understates the entropy of what is loosely bound. They leave out the layer's own vibrations and the entropy of its arrangements.", "°C": [200, 300, 400], "forward": {"rev-vdW-DF2_zero_point_change_to_the_top_eV": -0.2, "rev-vdW-DF2_prefactor_over_the_top_at_300_°C_per_s": "3.6e+12", "log10_rate_constant_per_s": {"rev-vdW-DF2": [7.8, 8.7, 9.3], "r²SCAN+rVV10": [7.0, 8.0, 8.7], "optB88-vdW": [7.3, 8.2, 8.9], "RPBE": [8.8, 9.5, 10.0], "range": [1.8, 1.5, 1.3], "range_without_RPBE": [0.8, 0.7, 0.6]}}, "backward": {"rev-vdW-DF2_zero_point_change_to_the_top_eV": -0.08, "rev-vdW-DF2_prefactor_over_the_top_at_300_°C_per_s": "9.3e+12", "log10_rate_constant_per_s": {"rev-vdW-DF2": [-0.5, 2.0, 3.7], "r²SCAN+rVV10": [-2.1, 0.6, 2.5], "optB88-vdW": [-0.5, 1.9, 3.6], "RPBE": [3.7, 5.4, 6.5], "range": [5.8, 4.8, 4.0], "range_without_RPBE": [1.6, 1.4, 1.2]}}, "from_the_gas": {"about": "Of an ideal gas that is trapped at every collision, and then either leaves or takes this step, on 15 sites a nm². It assumes a free way to where the path begins, which may be a ready hole in the layer, so the real chance may be orders of magnitude lower.", "collisions_per_site_and_s_at_10_Pa": [19000.0, 17000.0, 16000.0], "log10_chance_per_collision_if_the_way_in_is_free": {"rev-vdW-DF2": [-1.7, -1.9, -2.0], "r²SCAN+rVV10": [-0.9, -1.2, -1.4], "optB88-vdW": [-2.1, -2.2, -2.2], "RPBE": [-8.3, -7.3, -6.6], "range": [7.4, 6.1, 5.2], "range_without_RPBE": [1.2, 1.0, 0.8]}}}, "in_rev-vdW-DF2": {"apart": {"H2O*": "O to 1 Ru", "H*": "H to 3 Ru", "OH*": "O to 2 Ru"}, "along_the_path": {"before": {"eV_against_the_top_on_the_structures_mesh": -0.61, "parting_O1–H3_Å": 0.99, "bonded": "O to 1 Ru"}, "top": {"eV_against_the_top_on_the_structures_mesh": 0.0, "parting_O1–H3_Å": 1.44, "bonded": "O to 1 Ru; H to 1 Ru"}, "after": {"eV_against_the_top_on_the_structures_mesh": -0.61, "parting_O1–H3_Å": 2.71, "bonded": "O to 1 Ru; H to 3 Ru"}}, "at_the_top": {"bonds_to_the_slab_Å": {"O1–Ru(s)": [2.12], "H3–Ru(s)": [1.99]}, "own_bonds_Å": {"O1–H2": 0.98}, "bader_charge_e": -0.4, "bader_charges_e": {"O1": -1.03, "H2": 0.52, "H3": 0.12}, "work_function_eV": {"the_layer_alone": 2.95, "with_it": 3.0}, "wavenumbers_cm-1": "1146i 151 227 359 497 660 704 908 3470", "to_the_nearest_spectators_Å": ["O1–H(l) 2.55", "O1–C(l) 3.12", "O1–C(l) 3.73"], "structure_Å": "O1 0.00 0.00 1.28; H2 0.01 -0.98 1.19; H3 -0.81 0.29 0.13; Ru(s) 1.53 0.68 -0.02; Ru(s) -0.45 1.14 -1.63; H(l) 1.58 -0.66 3.17; C(l) 1.25 2.44 2.77; C(l) -3.49 0.25 2.59"}}, "notes": ["Some of the clean face's values are from a cell of another width."], "doubts": ["The barrier to getting through the layer from the gas has no estimate here, and may be what limits this step."], "run_times": ["a search for a fragment's layers with the learned potential PET-MAD (220 atoms): 7,335 s on 16 vCPUs (AMD EPYC).", "anneals by molecular dynamics, and relaxations with a learned potential, and not DFT (160 atoms): 135 s on one shared H100.", "relaxations with a learned potential, and not DFT (160 atoms): 3 s on one shared H100.", "rev-vdW-DF2 relaxation of a slab in our DFT code, 4 runs (160 atoms): 774 to 1,105 s each on 16 vCPUs (AMD EPYC).", "rev-vdW-DF2 single point on a slab in our DFT code, with a search for lower electronic states, 3 runs (160 to 163 atoms): 194 to 765 s each on 16 vCPUs (AMD EPYC, Intel Xeon).", "a search for a fragment's poses with the learned potential PET-MAD (103 atoms): 220 s on 16 vCPUs (Intel Xeon).", "a search for a step's saddles with the learned potential PET-MAD, 2 runs (103 to 163 atoms): 1,142 to 1,406 s each on 16 vCPUs (AMD EPYC).", "a search for a fragment's poses among spectators with the learned potential PET-MAD (163 atoms): 1,268 s on 16 vCPUs (AMD EPYC).", "rev-vdW-DF2 search for a saddle and its ends in our DFT code, with the learned potential PET-MAD choosing the steps (163 atoms): 2,509 s on 16 vCPUs (AMD EPYC).", "r²SCAN+rVV10 single point on a slab in our DFT code, with a search for lower electronic states, 2 runs (160 to 163 atoms): 316 to 911 s each on 16 vCPUs (AMD EPYC, Intel Xeon).", "optB88-vdW single point on a slab in our DFT code, with a search for lower electronic states, 2 runs (160 to 163 atoms): 80 to 192 s each on 16 vCPUs (AMD EPYC, Intel Xeon).", "RPBE single point on a slab in our DFT code, with a search for lower electronic states, 2 runs (160 to 163 atoms): 48 to 51 s each on 16 vCPUs (AMD EPYC).", "rev-vdW-DF2 force constants of an adsorbate by finite differences in our DFT code (163 atoms): 874 s on 16 vCPUs (AMD EPYC)."]}